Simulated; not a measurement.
{"formula": "CaFeGe2O6", "space_group": "C2/c", "property": "band gap", "method": {"name": "HSE06, without phonons or spin–orbit coupling", "program": "dft", "known_error": "In our tests on 44 magnetic insulators of 3d metals, HSE06 missed the measured gap, mostly an edge of absorption, by 0.7 eV on average, and was usually too wide."}, "notes": ["Whether the gap is direct is judged in the zone of the magnetic cell, which is twice as large as the crystal's primitive cell and folds its bands.", "The remaining notes are on the crystal's structure and ground state.", "r²SCAN+U can choose the wrong magnetic order, or give one to a crystal that really has none."], "values": {"band_gap_eV": 1.98, "gap_type": "direct", "least_direct_gap_eV": 1.98, "sizes_of_the_largest_moments_within_atomic_spheres_μB": {"Fe": 3.48}}, "measured": ["Measured: ordered moment 4.4 μB (for Fe, 4 K, neutron powder diffraction)."], "structure": {"cell": {"a": 10.188, "b": 9.056, "c": 5.434, "beta": 103.83}, "sites": [["Ca", "4e", 0, 0.1948, 0.25], ["Fe", "4e", 0, 0.588, 0.25], ["Ge", "8f", 0.2139, 0.0985, 0.7714], ["O", "8f", 0.1116, 0.4053, 0.142], ["O", "8f", 0.1323, 0.258, 0.652], ["O", "8f", 0.1427, 0.0332, 0.0234]], "relaxed_in": "r²SCAN+U (U = 2.5 eV on Fe)", "starting_structure": "a calculated one from the Materials Project"}, "ground_state": {"method": "r²SCAN+U", "program": "dft", "energy_above_hull_meV_per_atom": 6, "band_gap_eV": 1.48, "magnetic_order": "antiferromagnetic"}, "run_times": {"this_property": ["HSE06 single point with band energies, 2 runs (40 atoms, 16 k-points, bands at 1 k-point, spin-polarised): 4.3 to 9.3 min each on 32 vCPUs.", "PBEsol+U single point, 2 runs (40 atoms, 6 k-points, spin-polarised): 34 to 66 s each on 4 vCPUs (AMD EPYC).", "PBEsol+U search for the lowest filling of the orbitals (40 atoms, 6 k-points, spin-polarised, light settings): 3.2 min on 4 vCPUs (AMD EPYC).", "Together these used 7.6 vCPU-hours."]}}